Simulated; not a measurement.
{"fragment": "CO2", "formula": "CO2", "covered_by": "O*, 10 in the cell, or 9.9 a nm²", "face": "Rh(111)", "about": "Part of a network of reactions for the thermal atomic layer deposition of Rh on itself. The slab was cut from the crystal at rev-vdW-DF2's lattice (a = 3.811 Å), and is 6.6 Å thick, with its lowest 50% of atoms held. In rev-vdW-DF2's tests of this slab with Cl, CO and an adatom, a finer k-mesh than the energies' moved an energy of adsorption by up to 0.01 eV (0.6%), a wider cell (where the site was the same) by 0.04 eV (2.1%), and more held layers by 0.06 eV (3.0%), where the percentages are of those energies' mean size. The clean slab has no moment in rev-vdW-DF2, but r²SCAN+rVV10 has a magnetic state that is 3 meV an atom lower, which isn't used.", "method": "Plane-wave PAW DFT in our DFT code. rev-vdW-DF2 made the structures and vibrations, from starts that learned potentials proposed, and r²SCAN+rVV10, optB88-vdW and RPBE are single points on those structures. optB88-vdW is close kin to rev-vdW-DF2, so their agreement shows little. RPBE has no dispersion, so it binds large fragments too weakly, to the slab and to each other. A star marks what is adsorbed. Energies are electronic, with no zero-point energy unless they say so. PET-MAD ran with D3 dispersion. The slab is Rh64, with its lowest 32 atoms held, in a cell of 1.01 nm² by 25 Å, with a dipole correction. Its k-mesh is 2×2 shifted for structures and 3×3 shifted for energies, which are extrapolated from a Gaussian smearing of 0.2 eV. Each energy had a search for lower electronic states. rev-vdW-DF2's also tested for a magnet, and the other methods have spin only where it found one. In a bond or a structure the slab's atoms are marked (s) and the layer's (l), and z is from the slab's highest atom under the layer alone. Atoms count as bonded within 1.22 times the sum of their covalent radii plus 0.1 Å, and hollows of different stacking aren't told apart. Wavenumbers are with the slab held still, so by the reduced mass the stretch of a bond to one of its atoms is too low, by up to about half where that atom is much the lighter. The layer is held still too, so the stretch of a heavy atom's bond to one of its light atoms can be several times too low. The layer's copies are spectators, and whatever the equation names is added to them. Every structure has that same count, which stay whole on the slab but are arranged anew, and its energy is taken against the layer alone, as its own search arranged it, which needn't be the lowest way. What is added can squeeze the spectators into the rest of a small cell, which can cost more than on a wide face at this coverage. Only a metal atom that is added, bare or in a complex, may bond to spectators, and not if one of its ligands is their like. Any other bond to one counts as another species, and so as another step. Whether such a layer would form, or last at a process's temperature, isn't tested here.", "the_layer_alone_in_rev-vdW-DF2": {"copies_by_their_bonds": {"O to 3 Rh": 10}}, "known_errors": ["Against 9 binding energies of H, O and small molecules on Ru, Rh and Ir, derived from measurements, the mean absolute error was 0.33 eV (29% of the mean size) in rev-vdW-DF2, 0.49 (43%) in r²SCAN+rVV10, 0.33 (29%) in optB88-vdW and 0.29 (25%) in RPBE. In rev-vdW-DF2, all of them were too strong. RPBE's error is mostly that of NH₃ and two alkanes, which it binds too weakly or not at all. In rev-vdW-DF2, 7 differences between them of over 0.2 eV (0.61 on average) were 25% off, and 100% had the right sign. So rev-vdW-DF2 missed our pass mark (0.2 eV and 25%, with differences under 50% off and 85% right in sign). Trends between faces are barely tested. No measured case had a halogen, a precursor or a large ligand, or was on Mo or a compound.", "That check is of clean faces. Among spectators only two values were checked, water's binding among O on Ru and CO's barrier to burning among O on Rh (with 0.44 of a layer, against the measured 0.5), and the mean absolute error was 0.18 eV (20% of the mean size) in rev-vdW-DF2, 0.33 (37%) in r²SCAN+rVV10, 0.18 (21%) in optB88-vdW and 0.27 (30%) in RPBE. These are too few for a pass.", "A lower arrangement may exist. A fragment that is no step's reactant has seldom had such a start.", "Of 161 random states and tops on covered faces, a search twice as long from another seed found one lower by over 0.1 eV for 29 (18%), by 1.12 eV at most, and only a higher one for 25. It found one for 1 of the 2 that had none.", "In 14 random cases with no spin in the narrower cells, VASP's r²SCAN+rVV10 gave the saddles' heights over their two ends within 0.008 eV of this program's on average (1.0% of their mean size), and 0.04 eV at worst."], "search": "The learned potential PET-MAD relaxed 56 starts, and then 32 changes to the lowest. Another learned potential relaxed the lowest again. DFT relaxed 5 of the proposed structures.", "reaction": "CO2(g) → CO2*", "its_energy_eV": {"covered": {"rev-vdW-DF2": -0.21, "r²SCAN+rVV10": -0.3, "optB88-vdW": -0.29, "RPBE": 0.11, "range": "0.41 eV, 180% of their mean size (0.09 eV without RPBE)", "signs": "differ, but only by RPBE's"}, "clean": {"rev-vdW-DF2": -0.17, "r²SCAN+rVV10": -0.27, "optB88-vdW": -0.23, "RPBE": 0.11}}, "rise_from_the_clean_face_eV": {"rev-vdW-DF2": -0.04, "r²SCAN+rVV10": -0.03, "optB88-vdW": -0.06, "RPBE": 0.01, "range": "0.07 eV, of values near zero (0.03 eV without RPBE)", "signs": "too near zero to tell"}, "in_rev-vdW-DF2": {"bonded": "it lies clear of the slab", "bonded_on_the_clean_face": "no bond to the slab", "bonds_to_the_slab_Å": "none, and the nearest contact is 3.58 Å", "own_bonds_Å": {"O1–C2": 1.17, "C2–O3": 1.17}, "bader_charge_e": -0.01, "bader_charges_e": {"O1": -1.09, "C2": 2.17, "O3": -1.09}, "work_function_eV": {"the_layer_alone": 6.58, "with_it": 6.53}, "wavenumbers_cm-1": "26 37 52 53 59 628 632 1316 2333", "to_the_nearest_spectators_Å": ["C2–O(l) 3.10", "C2–O(l) 3.12", "O3–O(l) 3.42"], "structure_Å": "O1 0.00 0.00 3.34; C2 -0.60 1.01 3.30; O3 -1.19 2.01 3.25; O(l) 1.35 2.02 1.10; O(l) -2.48 -0.20 1.12; O(l) -3.86 2.19 1.12"}, "run_times": ["a search for a fragment's layers with the learned potential PET-MAD (84 atoms): 712 s on 16 vCPUs (AMD EPYC).", "anneals by molecular dynamics, and relaxations with a learned potential, and not DFT (74 atoms): 93 s on one shared H100.", "relaxations with a learned potential, and not DFT, 2 runs (74 to 77 atoms): 2 s each on one shared H100.", "rev-vdW-DF2 relaxation of a slab in our DFT code, 9 runs (74 to 77 atoms): 32 to 194 s each on 16 vCPUs (AMD EPYC).", "rev-vdW-DF2 single point on a slab in our DFT code, with a search for lower electronic states, 4 runs (74 to 77 atoms): 20 to 258 s each on 16 vCPUs (AMD EPYC).", "a search for a fragment's poses with the learned potential PET-MAD (67 atoms): 192 s on 16 vCPUs (AMD EPYC).", "a search for a fragment's poses among spectators with the learned potential PET-MAD (77 atoms): 180 s on 16 vCPUs (AMD EPYC).", "r²SCAN+rVV10 single point on a slab in our DFT code, with a search for lower electronic states, 2 runs (74 to 77 atoms): 157 to 158 s each on 16 vCPUs (AMD EPYC).", "optB88-vdW single point on a slab in our DFT code, with a search for lower electronic states, 2 runs (74 to 77 atoms): 47 to 64 s each on 16 vCPUs (AMD EPYC).", "RPBE single point on a slab in our DFT code, with a search for lower electronic states, 2 runs (74 to 77 atoms): 31 to 46 s each on 16 vCPUs (AMD EPYC).", "rev-vdW-DF2 force constants of an adsorbate by finite differences in our DFT code (77 atoms): 266 s on 16 vCPUs (AMD EPYC)."]}